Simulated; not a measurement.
{"formula": "MnSiO3", "space_group": "P2_1/c", "property": "a calculation that gave no result", "of": {"calculation": "a core-hole calculation", "settings": {"element": "Mn", "functional": "r2scan+u"}}, "method": {"name": "a core-hole calculation in r²SCAN+U, for the crystal as relaxed in r²SCAN+U (U = 1.7 eV on Mn)", "program": "dft"}, "notes": ["The remaining notes are on the crystal's structure and ground state.", "The measured crystal that matches it was made under high pressure, and may be only metastable at normal pressure.", "In our tests on oxides of divalent Mn or Ni, the gap in r²SCAN with a U was mostly too narrow, by up to 1.8 eV.", "r²SCAN+U can choose the wrong magnetic order, or give one to a crystal that really has none."], "structure": {"cell": {"a": 9.616, "b": 9.234, "c": 5.318, "beta": 102.89}, "sites": [["Mn", "4e", 0.2481, 0.0122, 0.4797], ["Mn", "4e", 0.249, 0.649, 0.4836], ["Si", "4e", 0.0505, 0.1653, 0.8004], ["Si", "4e", 0.4552, 0.1628, 0.2414], ["O", "4e", 0.1013, 0.213, 0.1081], ["O", "4e", 0.1225, 0.6593, 0.77], ["O", "4e", 0.1297, 0.0182, 0.7548], ["O", "4e", 0.3722, 0.6615, 0.1945], ["O", "4e", 0.3801, 0.0071, 0.2187], ["O", "4e", 0.3968, 0.2404, 0.4792]], "relaxed_in": "r²SCAN+U (U = 1.7 eV on Mn)", "starting_structure": "a measured one from the Crystallography Open Database"}, "ground_state": {"method": "r²SCAN+U", "program": "dft", "energy_above_hull_meV_per_atom": 0, "magnetic_order": "antiferromagnetic"}, "notes_on_the_results": {"notes": ["The electrons did not reach self-consistency."]}, "run_times": {"this_calculation": ["r²SCAN+U single point (40 atoms, 10 k-points, spin-polarised): 41 s on 4 vCPUs (AMD EPYC).", "PBEsol+U DFPT permittivity and Born charges with their ground state (40 atoms, 20 k-points, further k-points of its own for the field's response, spin-polarised): 2.1 min on 16 vCPUs (AMD EPYC).", "pydefect, image-charge correction: 2 s on 4 vCPUs (AMD EPYC).", "r²SCAN+U ΔSCF core-level binding energy from a ground state and a core-hole run, with its SCF unconverged (80 atoms, 5 k-points, spin-polarised): 6.8 min on 16 vCPUs (AMD EPYC).", "Together these used 2.4 vCPU-hours."]}}